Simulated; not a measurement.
{"formula": "Ba2SiSe2S2", "space_group": "P2_1/m", "property": "orbital make-up of the electronic states", "method": {"name": "r²SCAN+rVV10, with Löwdin's projections of the states", "program": "our DFT code", "known_error": "In our tests on 61 crystals, our DFT code and VASP agreed within 0.05 eV on a centre and 1 point on a share nine times in ten, but another choice of orbitals often changes a share by 10 to 60% of itself, and typically moves a centre by 0.1 eV, or by 0.3 for an early metal's d and 0.7 for a metal's p."}, "notes": ["Our DFT code projects the states on free atoms' orbitals, made orthogonal by Löwdin's method, and our own script averages over energy, so counts and shares are approximate.", "A shell's centre is the mean energy of the middle 80% of its filled states, over all its element's atoms, and its marks are the means around their 10% and 90% points. Its count includes its share of the bonds, so a formally empty shell has one too.", "Energies are from the valence-band top, and states are counted down to −17 eV. A shell may have gaps between its marks, so its centre is a mean and needn't be a level. Weight in a distant band can pull a mark far out, and the centre too.", "The shares of the highest filled and the lowest empty state are means over any states that are degenerate with them. Those within 0.3 eV can differ, since a flatter band nearby can outweigh that state.", "The rest of the states lies in shells that aren't named, such as most elements' outer s, or in no orbital, as between the atoms. Most metals' empty p shells aren't projected on, so their neighbours' counts and shares take in part of that weight.", "The empty d shell of Ba is projected on for the shares, and not for the counts.", "The d shell of Ba is wide enough to take in part of the neighbours' states, so its weight in the filled states can be too high.", "These states are calculated without spin–orbit coupling, which would split Ba 5p and Se 4p.", "The remaining notes are on the crystal's structure and ground state.", "The gap in r²SCAN+rVV10 is typically 20 to 30% too narrow, by our tests."], "structure": {"cell": {"a": 6.559, "b": 6.989, "c": 9.113, "beta": 109.89}, "sites": [["Ba", "2e", 0.1688, 0.25, 0.4053], ["Ba", "2e", 0.296, 0.25, 0.9637], ["Si", "2e", 0.6958, 0.25, 0.7797], ["Se", "4f", 0.476, 0.5079, 0.7128], ["S", "2e", 0.8459, 0.25, 0.029], ["S", "2e", 0.9145, 0.25, 0.6542]], "relaxed_in": "r²SCAN+rVV10", "starting_structure": "a calculated one from the Open Quantum Materials Database"}, "values": {"filled_shells": {"Ba 5p": {"electrons_per_atom": 6.0, "centre_eV": -12.43, "lower_mark_eV": -13.2, "upper_mark_eV": -11.5}, "Si 3p": {"electrons_per_atom": 2.3, "centre_eV": null, "lower_mark_eV": null, "upper_mark_eV": -3.1}, "Se 4p": {"electrons_per_atom": 5.0, "centre_eV": -1.76, "lower_mark_eV": -4.5, "upper_mark_eV": -0.5}, "S 3p": {"electrons_per_atom": 5.1, "centre_eV": -2.15, "lower_mark_eV": -4.7, "upper_mark_eV": -0.8}}, "shares_within_0.3_eV_of_the_valence_band_top_percent": {"Se 4p": 81, "Ba 5d": 7, "S 3p": 7, "Si 3p": 1, "the rest": 3}, "shares_within_0.3_eV_of_the_conduction_band_bottom_percent": {"Ba 5d": 49, "Se 4p": 9, "S 3p": 5, "Si 3p": 4, "the rest": 33}, "shares_of_the_highest_filled_state_percent": {"Se 4p": 84, "S 3p": 6, "Ba 5d": 6, "Si 3p": 1, "the rest": 3}, "shares_of_the_lowest_empty_state_percent": {"Ba 5d": 53, "Se 4p": 7, "S 3p": 5, "Si 3p": 4, "the rest": 32}}, "ground_state": {"method": "r²SCAN+rVV10", "program": "our DFT code", "energy_above_hull_meV_per_atom": 37, "magnetic_order": "none"}, "notes_on_the_results": {"notes": ["Part of Si 3p lies far down, among the s bands, which pull its lower mark down to −12.8 eV, and can pull its centre too, which comes out at −6.43 eV, so neither is given as a value.", "The highest energy at which Ba 5p holds most of the states is −11.97 eV, with no empty range between that and the next filled states.", "The remaining notes are on the crystal's structure and ground state.", "The crystal lies 37 meV per atom above another structure of this formula, one from OQMD in space group P2_1/m too but with its atoms arranged differently."]}, "run_times": {"this_property": ["Our DFT code, r²SCAN+rVV10 single point with density of states, 2 runs (14 atoms, 48 k-points, 504-point k-mesh for the density of states): 40 to 44 s each on 16 vCPUs (AMD EPYC).", "Of these, the runs added for the analysis of the shells (methods run: r²SCAN+rVV10) used 11 vCPU-minutes.", "Of these, the runs added for the analysis of the band edges (methods run: r²SCAN+rVV10) used 12 vCPU-minutes.", "A calculation may also rest on runs that weren't added for it."]}}